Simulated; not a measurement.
{"formula": "Cu3NbS4", "space_group": "P-43m", "property": "an insulator's quasiparticle gap, as photoemission measures it", "method": {"name": "G₀W₀, starting from the crystal as relaxed in r²SCAN", "program": "dft", "settings": {"start": "r²SCAN"}, "as_run": ["G₀W₀ from r²SCAN, by the DFT code, on the structure that r²SCAN relaxed in the DFT code, with the screening's full dependence on frequency and without spin–orbit coupling or phonons."], "by_quantity": ["band gap, least direct gap: G₀W₀ from r²SCAN"], "in_general": "One step of many-body perturbation theory corrects a starting functional's band edges for screened exchange and correlation. Excitons, phonons and spin–orbit coupling, which usually lower absorption edges, are left out. Started from r²SCAN it averaged 0.1 eV above 24 simple solids' measured gaps, and started from HSE06 0.3, scattering by 0.2. Those tests extrapolated the basis, where this calculation takes the DFT code's correction for it, and their errors needn't hold where compact d or f levels form a band edge. The DFT code calculates the quasiparticle levels. Our own scripts extrapolate them in k-points, apply the DFT code's correction for the incomplete basis, interpolate the corrections onto the crystal's denser bands, and for heavy atoms may estimate spin–orbit coupling from its effect in r²SCAN."}, "notes": ["G₀W₀ from r²SCAN, by the DFT code, on the structure that r²SCAN relaxed in the DFT code, with the screening's full dependence on frequency and without spin–orbit coupling or phonons."], "caution": "Some of these results are doubtful; see the notes after them.", "values": {"band_gap_by_G₀W₀_from_r²SCAN_in_eV": 2.77, "least_direct_gap_by_G₀W₀_from_r²SCAN_in_eV": 3.2, "excess_of_the_least_direct_gap_over_the_band_gap_by_G₀W₀_from_r²SCAN_in_eV": 0.43}, "structure": {"cell": {"a": 5.485}, "sites": [["Cu", "3c", 0, 0.5, 0.5], ["Nb", "1b", 0.5, 0.5, 0.5], ["S", "4e", 0.2568, 0.2568, 0.2568]], "relaxed_in": "r²SCAN", "starting_structure": "a measured one from the Crystallography Open Database"}, "notes_on_the_results": {"notes": ["Band gap by G₀W₀: 2.77 eV, indirect, from R to X. The least direct gap is 3.20 eV, at X.", "In r²SCAN, G₀W₀'s two edge states lie 1.83 eV apart. With bare exact exchange in place of r²SCAN's exchange and correlation they would lie 10.7 eV apart, so screening takes back 7.9 eV. The quasiparticles' weights Z are 0.71 at the top and 0.75 at the bottom.", "Convergence: 32 k-points, with the screening and the empty bands cut off at 100 eV, give an unconverged 2.60 eV between the final edge states. Extrapolating the mesh, from 16 and 32 points, changes that by 0.00 eV. The DFT code's own correction for the incomplete basis, taken from two further runs on that finer mesh, one without it and one with it and with the program's own choice of bands and screening cutoff, changes those states' separation by +0.17 eV. The numerical error is about ±0.25 eV, mostly from the basis. That error's share from the basis isn't measured for this crystal, but is taken as 40% of the correction, and at least 0.25 eV.", "The compact d levels of Cu converge very slowly with the basis in GW, so where they form a band edge, the gap rests on the DFT code's correction for that basis, and may be off by a few tenths of an eV. Spin–orbit coupling narrows r²SCAN's gap by 0.04 eV."], "on_the_method": {"caveats": ["The compact d levels of Cu converge very slowly with the basis in GW, so where they form a band edge, the gap rests on the DFT code's correction for that basis, and may be off by a few tenths of an eV.", "The numerical error is about ±0.25 eV, mostly from the basis. That error's share from the basis isn't measured for this crystal, but is taken as 40% of the correction, and at least 0.25 eV."], "uncertainty_of_the_calculation": {"band gap": "0.25 eV"}}}, "run_times": {"this_calculation": ["G₀W₀@r²SCAN quasiparticle energies with their ground state, 2 runs (8 atoms, 422 bands, 100 eV screening cutoff): 22 s (16 k-points) and 26 s (32 k-points) on 4 vCPUs (AMD EPYC).", "G₀W₀@r²SCAN quasiparticle energies without the basis correction, with their ground state (8 atoms, 32 k-points, 422 bands, 100 eV screening cutoff): 30 s on 4 vCPUs (Intel Xeon).", "G₀W₀@r²SCAN quasiparticle energies with the basis correction, with their ground state (8 atoms, 32 k-points, 277 bands, 101 eV screening cutoff): 31 s on 4 vCPUs (Intel Xeon).", "r²SCAN single point with band energies (8 atoms, 54 k-points, bands at 3 k-points): 5 s on 4 vCPUs (AMD EPYC).", "r²SCAN+SOC single point with band energies (8 atoms, 54 k-points, with a search for the band edges over many further k-points): 15 s on 16 vCPUs (AMD EPYC).", "Together these used 12 vCPU-minutes."]}}